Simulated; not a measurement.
{"material": "amorphous SiO₂/largely crystalline HfO₂ with an oxide layer of 50% Be and 50% Ho, at 10.9×10¹⁴ cations/cm²", "family": "thinner and thicker dipole layers between amorphous silica and largely crystalline hafnia", "design": {"dopant": "Ho", "codopant": "Be", "share": 50, "cations": 12}, "added_cations_1e14_per_cm2": {"Be": 5.44, "Ho": 5.44}, "method": "Learned potentials made this structure. NEP89 quenched the two films, and PET-MAD relaxed them, and then, with every mass set to 25 u, melted the middle of the stack at 5000 K, held it at 3200 K for 4.5 ps, cooled it to 1400 K in 9 ps and then to 100 K, and relaxed it. r²SCAN in our DFT code at 500 eV (PAW, Γ point, dipole correction) then relaxed it for up to 12 steps, towards 0.12 eV/Å. Atoms tagged 0 stayed where the potentials put them, and those tagged 2 moved as one body. The undoped stacks' and crystalline oxides' values were calculated beforehand in our DFT code, with the same PAW files. A threshold shift is the vacuum step of a blank, which is the same stack with a layer of HfO₂, less this stack's. The learned potential is poor for open 4f shells, so it melted Y in place of Ho, and only the DFT relaxation tells the two apart. There Ho is trivalent, with its 4f electrons held in the core, so their levels are left out of the gap. The blank's layer has as many cations as this one. What HSE06 adds to the blank is taken from a blank with eight. No cell was tested for whether bonds still join the silica to the hafnia.", "check_against_measurements": "At this dose the method failed its check. With La, Al and Y, mean shifts from the blank were 0.37 V off, where predicting no shift gives 0.29, though the three came out in the measured order. From the stack with no layer, which wasn't the check's zero, they were 0.20 V off. The measured values were interpolated or scaled from other doses, and the other elements and quantities are unchecked at this one. No measured shift was compared for Be. No measured shift was compared for Ho.", "limits": "There is no silicon channel, gate metal or fixed charge, and the layer was put at the interface by hand. The potentials have no explicit long-range electrostatics. PET-MAD's energies favour large dipoles more than r²SCAN's do, so it probably exaggerates differences between layers. The slab's free faces can set its gap. The melt's height is fixed by an assumed volume for each oxide, which the added thickness mostly repeats.", "note": "This is one small glass. Its step scatters from glass to glass by 0.6 to 1.2 V, depending on the layer, so only the mean of many is a prediction. A state's shares are as our DFT code divides it among the atoms, and another division would give other shares.", "caution": "Some of these results are doubtful; see the notes after them.", "zero_of_the_shifts": "The blank only adds HfO₂ to HfO₂, which should shift nothing, yet its vacuum step lies 0.41 ± 0.05 V from that of the stack with no layer, for an unknown cause. So the zero of these shifts is unsure by about that much, and those from the blank were mostly more negative than the measured ones. This layer's mean shift is negative from the blank and positive from the stack with no layer, so the calculation doesn't show which way it moves a threshold.", "threshold_shift_of_all_cells_V": {"mean": -0.375, "standard_error": 0.075, "cells": 128, "mean_from_the_stack_with_no_layer": 0.035}, "r2SCAN": {"vacuum_step_hafnia_less_silica_eV": -2.533, "slab_gap_eV": 3.334, "highest_filled_state_shares": {"O": 0.95, "Si": 0.05, "Hf": 0.0, "Be": 0.0, "Ho": 0.0}, "lowest_empty_state_shares": {"O": 0.4, "Si": 0.0, "Hf": 0.6, "Be": 0.0, "Ho": 0.0}, "threshold_shift_V": 0.674, "largest_force_left_eV_per_angstrom": 0.091, "dopants": {"Be": {"effective_coordination_number": 3.29, "oxygen_bond_angstrom": 1.581, "share_of_its_oxygens_on_Si": 0.24, "share_of_its_oxygens_on_Hf": 0.65}, "Ho": {"effective_coordination_number": 5.43, "oxygen_bond_angstrom": 2.279, "share_of_its_oxygens_on_Si": 0.26, "share_of_its_oxygens_on_Hf": 0.7}}, "Si_O_Si_bridges": 45, "oxygens_on_one_Si": 7, "O_O_bonds": 0}, "structure_from_the_learned_potentials": {"cell_angstrom": [10.5, 10.5, 29.0], "elements": "O Si O O O O Si O O O Si O O Si O O Si Si Si O O Si O O O Si Si O Si O O O Si O O Si Si O O Si O Si O Si O O O O Si Si O O Si O O Si O O Si O O O O O O O Si O O O Si O O O Hf O O O O O Hf O O Hf O O Hf O O O Hf O O O Hf O O O Hf O Hf O O O O O O O O O O O Hf O O Hf Hf Hf O O Hf O O Hf Hf Hf Hf Hf Hf Hf O O O Hf Hf Hf O O O O O O Hf O O O O Be O O O Be Ho O O Be Be Ho O Ho O Ho Be O O O Ho O O Be Ho", "tags": "010010001011001101110100101100110100100110001000000100100001011101101111112212221112112212212112212111222112122222112122222121222111111121111212111111111111111111111111111", "positions_angstrom": [[7.891, 5.193, 6.233], [9.226, 1.728, 10.444], [6.822, 0.282, 7.962], [1.609, 0.13, 7.913], [2.176, 1.125, 10.048], [0.536, 1.276, 5.791], [8.693, 3.921, 6.897], [8.406, 7.182, 7.934], [2.934, 7.709, 9.902], [0.491, 7.145, 7.826], [9.129, 4.597, 10.067], [7.782, 1.571, 9.748], [2.058, 3.404, 5.283], [9.74, 7.282, 8.872], [9.495, 6.254, 10.067], [6.853, 8.878, 9.964], [4.563, 2.6, 8.171], [1.549, 4.415, 13.68], [1.617, 4.981, 10.772], [7.467, 4.944, 10.559], [5.439, 8.671, 7.666], [9.882, 9.306, 11.068], [3.94, 5.146, 5.144], [1.858, 6.798, 5.553], [2.821, 5.119, 9.707], [4.308, 0.776, 5.842], [6.1, 5.641, 10.948], [0.923, 8.95, 11.522], [6.03, 9.64, 8.816], [7.02, 7.79, 5.76], [6.133, 9.565, 12.491], [3.201, 7.942, 12.553], [7.302, 1.797, 8.228], [9.821, 8.786, 9.525], [4.41, 7.724, 5.398], [0.564, 7.515, 6.23], [7.006, 8.591, 11.565], [9.622, 7.086, 5.602], [4.414, 2.258, 5.094], [3.799, 1.001, 10.302], [9.618, 0.411, 11.319], [1.221, 1.483, 8.715], [6.127, 2.892, 8.269], [3.434, 6.524, 5.88], [5.169, 4.854, 12.099], [3.928, 3.719, 7.217], [5.436, 10.142, 5.485], [4.317, 1.161, 7.434], [8.194, 6.815, 6.353], [3.628, 3.622, 5.628], [8.135, 2.38, 6.944], [0.035, 4.808, 13.949], [0.884, 2.815, 6.212], [3.536, 6.479, 7.49], [10.212, 1.62, 9.158], [1.424, 10.497, 6.291], [8.848, 4.271, 8.457], [2.868, 0.084, 5.555], [5.616, 8.594, 6.049], [5.832, 6.562, 15.342], [0.703, 9.109, 5.972], [6.36, 7.066, 11.865], [2.161, 4.144, 12.153], [4.743, 10.341, 9.652], [10.112, 3.799, 6.123], [4.157, 2.491, 9.72], [3.634, 6.412, 9.135], [1.507, 2.741, 7.728], [5.167, 6.148, 9.682], [8.614, 8.614, 11.87], [2.119, 7.827, 11.361], [1.336, 6.404, 11.5], [2.523, 3.729, 16.751], [8.599, 3.739, 18.573], [10.113, 0.638, 22.377], [8.366, 10.022, 22.09], [10.081, 1.235, 20.143], [6.614, 9.7, 23.902], [8.364, 7.298, 21.898], [8.361, 2.049, 21.89], [10.084, 5.239, 18.105], [4.64, 9.388, 18.633], [5.232, 1.196, 17.788], [4.863, 8.553, 23.479], [10.093, 6.214, 20.138], [1.384, 1.311, 18.092], [1.362, 8.554, 23.482], [1.362, 4.776, 22.092], [4.695, 4.238, 14.927], [4.862, 10.023, 22.087], [8.362, 3.3, 23.476], [8.14, 1.106, 18.133], [8.363, 4.774, 22.09], [3.277, 6.156, 20.047], [6.664, 4.927, 18.591], [3.114, 2.007, 23.846], [3.117, 7.259, 23.855], [10.044, 6.519, 16.173], [6.613, 5.887, 22.381], [3.219, 0.819, 20.139], [8.461, 7.681, 19.835], [0.901, 3.932, 19.035], [4.86, 4.775, 22.091], [6.61, 7.259, 23.85], [6.612, 2.008, 23.844], [6.563, 3.408, 20.002], [10.097, 1.224, 16.147], [4.859, 7.3, 21.895], [3.013, 8.653, 20.214], [4.86, 2.049, 21.89], [10.109, 2.006, 23.849], [1.362, 10.024, 22.089], [3.112, 0.638, 22.375], [1.359, 7.302, 21.9], [6.678, 8.716, 20.009], [8.2, 2.186, 19.852], [8.364, 8.552, 23.481], [1.461, 2.058, 16.156], [3.111, 9.7, 23.902], [1.359, 2.051, 21.892], [4.861, 3.3, 23.476], [10.114, 9.699, 23.906], [10.11, 7.257, 23.858], [1.305, 7.682, 19.743], [10.112, 5.89, 22.384], [1.485, 2.196, 19.817], [1.361, 3.302, 23.478], [6.614, 0.637, 22.374], [3.111, 5.89, 22.383], [6.601, 10.112, 18.442], [10.142, 8.827, 20.007], [2.702, 0.599, 15.888], [6.565, 0.902, 20.191], [4.888, 2.297, 19.56], [2.893, 4.78, 18.513], [4.902, 7.623, 19.788], [6.612, 4.448, 23.904], [5.687, 6.917, 17.908], [4.855, 4.083, 18.334], [10.142, 4.002, 16.415], [8.304, 6.32, 18.256], [10.112, 4.447, 23.906], [4.547, 10.398, 16.049], [3.111, 4.448, 23.906], [2.024, 2.936, 14.269], [4.203, 1.054, 11.899], [9.116, 3.19, 11.097], [3.345, 4.739, 15.751], [6.553, 6.152, 20.25], [2.512, 5.523, 14.471], [7.023, 4.456, 16.498], [4.718, 7.077, 16.546], [7.538, 7.518, 16.54], [6.42, 9.505, 16.484], [3.172, 3.314, 19.951], [5.876, 4.968, 15.605], [10.186, 5.189, 15.374], [4.552, 6.575, 13.443], [4.99, 0.815, 14.296], [10.205, 10.325, 18.174], [1.374, 6.268, 18.17], [4.107, 2.893, 13.237], [3.488, 9.922, 19.525], [3.54, 6.013, 16.793], [0.38, 4.315, 10.071], [1.287, 8.796, 17.93], [1.869, 7.456, 16.332], [8.37, 8.92, 18.082], [3.912, 8.419, 15.933], [5.154, 0.147, 12.862], [8.467, 2.636, 16.542]]}, "structure_after_r2SCAN": {"cell_angstrom": [10.5, 10.5, 29.0], "elements": "O Si O O O O Si O O O Si O O Si O O Si Si Si O O Si O O O Si Si O Si O O O Si O O Si Si O O Si O Si O Si O O O O Si Si O O Si O O Si O O Si O O O O O O O Si O O O Si O O O Hf O O O O O Hf O O Hf O O Hf O O O Hf O O O Hf O O O Hf O Hf O O O O O O O O O O O Hf O O Hf Hf Hf O O Hf O O Hf Hf Hf Hf Hf Hf Hf O O O Hf Hf Hf O O O O O O Hf O O O O Be O O O Be Ho O O Be Be Ho O Ho O Ho Be O O O Ho O O Be Ho", "tags": "010010001011001101110100101100110100100110001000000100100001011101101111112212221112112212212112212111222112122222112122222121222111111121111212111111111111111111111111111", "positions_angstrom": [[7.891, 5.193, 6.233], [9.249, 1.725, 10.426], [6.822, 0.282, 7.962], [1.609, 0.13, 7.913], [2.166, 1.116, 10.047], [0.536, 1.276, 5.791], [8.693, 3.921, 6.897], [8.406, 7.182, 7.934], [3.042, 7.728, 9.907], [0.491, 7.145, 7.826], [9.198, 4.591, 10.035], [7.784, 1.606, 9.764], [2.058, 3.404, 5.283], [9.74, 7.282, 8.872], [9.533, 6.255, 10.077], [6.925, 8.915, 9.934], [4.563, 2.6, 8.171], [1.8, 4.395, 13.357], [1.706, 4.969, 10.587], [7.536, 4.901, 10.525], [5.439, 8.671, 7.666], [9.918, 9.298, 11.059], [3.94, 5.146, 5.144], [1.858, 6.798, 5.553], [2.918, 5.129, 9.558], [4.308, 0.776, 5.842], [6.181, 5.652, 10.794], [0.942, 8.901, 11.522], [6.03, 9.64, 8.816], [7.02, 7.79, 5.76], [6.148, 9.494, 12.459], [3.198, 7.942, 12.564], [7.302, 1.797, 8.228], [9.818, 8.788, 9.525], [4.41, 7.724, 5.398], [0.564, 7.515, 6.23], [7.059, 8.584, 11.514], [9.622, 7.086, 5.602], [4.414, 2.258, 5.094], [3.785, 0.962, 10.267], [9.64, 0.403, 11.31], [1.221, 1.483, 8.715], [6.127, 2.892, 8.269], [3.434, 6.524, 5.88], [5.199, 4.892, 11.883], [3.928, 3.719, 7.217], [5.436, 10.142, 5.485], [4.317, 1.161, 7.434], [8.194, 6.815, 6.353], [3.628, 3.622, 5.628], [8.135, 2.38, 6.944], [0.271, 4.759, 13.544], [0.884, 2.815, 6.212], [3.536, 6.479, 7.49], [10.201, 1.591, 9.13], [1.424, 10.497, 6.291], [8.848, 4.271, 8.457], [2.868, 0.084, 5.555], [5.616, 8.594, 6.049], [6.225, 6.651, 14.946], [0.703, 9.109, 5.972], [6.449, 7.048, 11.742], [2.359, 4.085, 11.844], [4.735, 10.302, 9.634], [10.112, 3.799, 6.123], [4.168, 2.464, 9.727], [3.716, 6.451, 9.086], [1.507, 2.741, 7.728], [5.276, 6.2, 9.543], [8.656, 8.612, 11.897], [2.173, 7.807, 11.332], [1.426, 6.365, 11.375], [2.945, 3.773, 16.386], [9.024, 3.916, 18.099], [10.544, 0.846, 21.875], [8.797, 10.23, 21.588], [10.492, 1.398, 19.661], [7.045, 9.908, 23.4], [8.795, 7.506, 21.396], [8.792, 2.256, 21.388], [10.492, 5.412, 17.62], [5.041, 9.577, 18.095], [5.634, 1.372, 17.345], [5.294, 8.76, 22.977], [10.493, 6.397, 19.632], [1.82, 1.367, 17.691], [1.793, 8.762, 22.98], [1.793, 4.983, 21.59], [5.021, 4.37, 14.554], [5.293, 10.23, 21.585], [8.793, 3.507, 22.974], [8.542, 1.285, 17.64], [8.794, 4.981, 21.588], [3.708, 6.342, 19.576], [7.092, 5.08, 18.11], [3.545, 2.215, 23.344], [3.548, 7.466, 23.353], [10.481, 6.621, 15.704], [7.044, 6.095, 21.879], [3.677, 0.996, 19.669], [8.856, 7.846, 19.318], [1.296, 4.092, 18.58], [5.291, 4.982, 21.589], [7.04, 7.467, 23.348], [7.043, 2.215, 23.342], [6.999, 3.584, 19.522], [10.501, 1.317, 15.762], [5.29, 7.507, 21.393], [3.409, 8.847, 19.669], [5.291, 2.256, 21.388], [10.54, 2.214, 23.347], [1.793, 10.231, 21.588], [3.543, 0.846, 21.873], [1.79, 7.509, 21.398], [7.078, 8.903, 19.512], [8.63, 2.364, 19.35], [8.795, 8.759, 22.979], [1.864, 2.094, 15.769], [3.542, 9.908, 23.4], [1.79, 2.258, 21.39], [5.292, 3.507, 22.974], [10.545, 9.906, 23.404], [10.541, 7.464, 23.356], [1.699, 7.867, 19.217], [10.543, 6.097, 21.882], [1.895, 2.369, 19.335], [1.792, 3.509, 22.976], [7.045, 0.844, 21.872], [3.542, 6.097, 21.881], [7.034, 10.296, 17.965], [10.543, 9.0, 19.516], [3.034, 0.589, 15.486], [7.003, 1.083, 19.713], [5.308, 2.489, 19.09], [3.293, 4.94, 18.062], [5.307, 7.809, 19.28], [7.043, 4.655, 23.402], [6.073, 7.074, 17.449], [5.27, 4.273, 17.894], [10.574, 4.109, 16.004], [8.695, 6.499, 17.72], [10.543, 4.654, 23.404], [4.899, 10.493, 15.72], [3.542, 4.655, 23.404], [2.371, 2.952, 13.938], [4.225, 1.001, 11.84], [9.221, 3.189, 11.088], [3.685, 4.79, 15.372], [7.004, 6.347, 19.757], [2.739, 5.514, 14.148], [7.41, 4.522, 16.045], [5.102, 7.185, 16.118], [7.911, 7.714, 16.013], [6.818, 9.633, 16.025], [3.582, 3.482, 19.486], [6.253, 5.054, 15.185], [10.534, 5.277, 14.941], [4.724, 6.626, 13.269], [5.359, 1.032, 14.057], [10.595, 10.471, 17.7], [1.794, 6.421, 17.687], [4.391, 2.998, 12.886], [3.901, 10.12, 19.01], [3.915, 6.122, 16.32], [0.436, 4.317, 9.939], [1.62, 8.914, 17.395], [2.229, 7.566, 15.808], [8.77, 9.086, 17.592], [4.301, 8.486, 15.492], [5.278, 0.204, 12.732], [8.902, 2.781, 16.053]]}, "notes_on_the_results": {"known_limit": "Where our DFT code holds a lanthanide's 4f shell in the core, it uses pslibrary's PAW files with an added f projector. That projector was set by agreement with VASP, so a repeat in VASP isn't wholly independent. "}, "run_times": ["melt and quench of 2 cells with the learned potential PET-MAD, 64 runs (171 atoms): 2,297 to 5,352 s each on 4 vCPUs (AMD EPYC, Intel Xeon).", "r²SCAN relaxation in our DFT code, 128 runs (171 atoms): 134 to 730 s each on 16 vCPUs (AMD EPYC, Intel Xeon).", "HSE06 single point in our DFT code, 4 runs (171 atoms): 404 to 484 s each on 16 vCPUs (AMD EPYC)."]}